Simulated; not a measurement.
{"formula": "BaSn2O3", "space_group": "Pca2_1", "property": "Mössbauer parameters", "of": {"nucleus": "119Sn"}, "method": {"name": "r²SCAN+rVV10", "program": "dft", "known_error": "In our tests its isomer shifts missed 27 measured ones by 0.12 mm/s on average, and its splittings were typically a quarter off, and too large for tin(II)."}, "notes": ["The parameters are for atoms at rest. Velocities are for the γ ray of 23.87 keV. The splitting has the sign of eQVzz, for the excited level's tabulated quadrupole moment Q of −132 mb (Stone, IAEA, INDC(NDS)-0833, 2021). A site's number counts its element's sites in the structure's order.", "The isomer shift is against CaSnO₃ or SnO₂, from the density at the nucleus by a straight line that is fitted to the measured shifts of 27 sites. How well it ranks similar crystals hasn't been tested.", "Spin–orbit coupling is left out, which can move the gradients at and beside Sn. In our tests it moved some heavy elements' by next to nothing, and Bi's in Bi₂Se₃ by over half.", "The remaining notes are on the crystal's structure and ground state.", "The gap in r²SCAN+rVV10 is typically 20 to 30% too narrow, by our tests."], "caution": "The crystal's structure or ground state is in some doubt; see the notes after the results.", "values": {"sites": {"Sn1": {"isomer_shift_mm_per_s": 2.41, "quadrupole_splitting_mm_per_s": 2.01, "Vzz_1e21_V_per_m2": -24.2, "asymmetry": 0.11, "Vzz_axis": "at 47° to its shortest bond (to O)"}, "Sn2": {"isomer_shift_mm_per_s": 2.31, "quadrupole_splitting_mm_per_s": 1.86, "Vzz_1e21_V_per_m2": -22.3, "asymmetry": 0.2, "Vzz_axis": "at 49° to its shortest bond (to O)"}}, "mean_isomer_shift_mm_per_s": 2.36}, "structure": {"cell": {"a": 9.573, "b": 8.54, "c": 5.75}, "sites": [["Ba", "4a", 0.0877, 0.1198, 0], ["Sn", "4a", 0.1219, 0.408, 0.5227], ["Sn", "4a", 0.1912, 0.7352, 0.9356], ["O", "4a", -0.005, 0.8115, 1.0307], ["O", "4a", 0.2033, 0.8937, 0.6569], ["O", "4a", 0.2586, 0.309, 0.7599]], "relaxed_in": "r²SCAN+rVV10", "starting_structure": "a calculated one from the Open Quantum Materials Database"}, "ground_state": {"method": "r²SCAN+rVV10", "program": "dft", "energy_above_hull_meV_per_atom": 140, "magnetic_order": "none"}, "notes_on_the_results": {"notes": ["By Löwdin's projections, Sn1's valence shell holds 1.48 s and 1.69 p electrons, of which the p orbital along the axis of Vzz holds 0.74 electrons, and the two across it 0.47 each on average; Sn2's valence shell holds 1.41 s and 1.75 p electrons, of which the p orbital along the axis of Vzz holds 0.75 electrons, and the two across it 0.50 each on average. These counts move charge from anions to cations, so they compare only between sites with like neighbours, and to about 0.03 electron. In our tests such counts followed large changes of a gradient, but not always those of about 10%. In a few test crystals an s electron was worth about +3.6 mm/s of shift, and a p electron −0.4.", "The remaining notes are on the crystal's structure and ground state.", "The crystal's relaxation moved far from the starting structure.", "Another structure of this formula, one from OQMD in space group C2/c, lies 28 meV per atom below the crystal."]}, "run_times": {"this_property": ["r²SCAN+rVV10 single point with electric field gradients (24 atoms, 90 k-points): 24 s on 16 vCPUs (Intel Xeon).", "r²SCAN+rVV10 single point (24 atoms, 90 k-points): 45 s on 16 vCPUs (Intel Xeon).", "Together these used 18 vCPU-minutes."]}}